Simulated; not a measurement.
{"formula": "Np6PuN12", "space_group": "R-3", "property": "band gap", "method": {"name": "HSE06, without phonons or spin–orbit coupling", "program": "dft", "known_error": "We have no test on such magnets, and in our tests on four magnetic dioxides of actinides HSE06 missed the measured gap by 0.3 eV on average."}, "notes": ["The least direct gap is taken within one spin.", "HSE06 with spin–orbit coupling isn't set up here for magnets.", "Spin–orbit coupling, which is left out, splits a partly filled f shell, and may change this gap markedly.", "Coordinates of k are in the reciprocal axes of the conventional cell.", "The remaining notes are on the crystal's structure and ground state.", "A partly filled 5f shell has several states in r²SCAN, and a calculation can end in one that is up to 0.1 eV per atom above the lowest, with another gap and another ranking of the magnetic orders. In our tests, r²SCAN's volumes for metals with moments on uranium, plutonium or americium ran from 6% too small to 15% too large.", "The ground state's moments on neptunium and plutonium are the spins alone, without the orbital moments that spin–orbit coupling brings. The real moments on neptunium and plutonium, and their order, may be quite different, and in many such metals they vanish.", "r²SCAN can give a metal moments that are too large, or that the real one lacks, and can choose the wrong order."], "caution": "Some of these results are doubtful; see the notes after them.", "values": {"band_gap_eV": 1.08, "gap_type": "indirect", "valence_top_at": "zone-boundary point k = (0.5, 0.5, 0)", "conduction_bottom_at": "zone-boundary point k = (0, 1, 0.5)", "least_direct_gap_eV": 1.13, "least_direct_gap_at": "zone-boundary point k = (0.5, 0.5, 0)", "band_gap_with_spin_orbit_eV": null}, "structure": {"cell": {"a": 9.953, "c": 9.125}, "sites": [["Np", "18f", 0.0456, 0.2551, 0.6588], ["Pu", "3a", 0, 0, 0], ["N", "18f", 0.0294, 0.2254, 0.3999], ["N", "18f", 0.0396, 0.2122, 0.8899]], "relaxed_in": "r²SCAN", "starting_structure": "a calculated one from the Alexandria database"}, "ground_state": {"method": "r²SCAN", "program": "dft", "energy_above_hull_meV_per_atom": 20, "band_gap_eV": 0.0, "magnetic_order": "ferromagnetic"}, "notes_on_the_results": {"notes": ["Both edges belong to the majority spin.", "HSE06's state is the lower of two that were found with the d or f orbitals filled differently, by 17 meV per atom.", "The structure was relaxed as a metal's, since r²SCAN leaves it no gap.", "The remaining notes are on the crystal's structure and ground state.", "Spin–orbit coupling, which is left out, splits the 5f bands of neptunium and plutonium, and DFT can miss strong correlation in them, so the real states at the Fermi level may be quite different."]}, "run_times": {"this_property": ["HSE06 single point with band energies, 2 runs (19 atoms, 4×4×4 k-mesh, bands at 9 k-points, spin-polarised): 28 to 53 min each on 16 vCPUs (Intel Xeon).", "PBEsol+U single point, 4 runs (19 atoms, 3×3×3 k-mesh, spin-polarised): 87 s to 4.6 min each on 4 vCPUs (Intel Xeon), summing to 11 min.", "PBEsol+U search for the lowest filling of the orbitals (19 atoms, 3×3×3 k-mesh, spin-polarised, light settings): 19 min on 4 vCPUs (Intel Xeon).", "Together these used 24 vCPU-hours."]}}